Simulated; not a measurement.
{"formula": "KH", "space_group": "Fm-3m", "property": "point defect", "of": {"defect": "K vacancy"}, "method": {"name": "HSE06 supercell at one k-point, with the atoms held where r²SCAN left them after a search in PBEsol, and corrected for its size", "program": "VASP 6.6.1, with our DFT code for the band gap and the permittivities, and pydefect 0.10.1 for the correction", "known_error": "This sort of defect wasn't checked systematically, but donors' levels deeper than 0.1 eV were 0.3 eV from measured ones on average, and anion vacancies' 0.5 eV."}, "notes": ["The remaining notes are on the crystal's structure and ground state.", "The gap in r²SCAN is typically 20 to 30% too narrow, by our tests."], "caution": "Some of these results are doubtful; see the notes after them.", "values": {"stable_charges": null, "transition_levels": null}, "structure": {"cell": {"a": 5.658}, "sites": [["K", "4a", 0, 0, 0], ["H", "4b", 0.5, 0.5, 0.5]], "relaxed_in": "r²SCAN", "starting_structure": "a measured one from the Crystallography Open Database"}, "ground_state": {"method": "r²SCAN", "program": "our DFT code", "energy_above_hull_meV_per_atom": 0, "magnetic_order": "none"}, "notes_on_the_results": {"notes": ["Charges from +3 to −1 were calculated, in a supercell of 54 atoms whose images lie 12.0 Å apart. There, at one mean-value k-point, away from Γ, VASP relaxed 13 defect structures with PBEsol, and then, with r²SCAN, the best at each charge that the defect held. A relaxation stops, often at its first step in the second functional, once it is predicted to gain under 4 meV more in the first or 8 meV in the second, and that gain is counted. One that runs out of steps may have up to 50 meV left. The size correction (after Kumagai and Oba) uses a static permittivity of 7.1.", "VASP then ran HSE06 on five of the defect's structures and on the perfect cell, with the atoms held. Those are the states that were stable in r²SCAN or might become so, and the hybrid hasn't tested any other charge. The valence-band top is the perfect cell's highest level, moved by r²SCAN's step from its k-point to the true top, and the gap of 4.5 eV is HSE06's by our DFT code.", "Its levels in HSE06 aren't settled, since not every run finished soundly.", "Counting from the valence-band top, the study from r²SCAN's energies, in the same gap, has (+1/−1) at 2.22 eV.", "These further numbers aren't settled. By HSE06's own states, at +1, 0 and −1, the metastable (0/−1) lies 1.69 eV above the valence-band top, and (+1/−1) lies 2.18 eV below the conduction-band bottom.", "The remaining notes are on the crystal's structure and ground state.", "Learned potentials relaxed some other structures of this formula and put them higher, and DFT didn't calculate them, so one may still be lower."]}, "run_times": {"this_property": ["Our DFT code, r²SCAN single point, 2 runs (2 atoms): 2 s (9×9×9 k-mesh) and 4 s (6×6×6 k-mesh) on 4 vCPUs.", "Our DFT code, HSE06 single point with band energies (2 atoms, 5×5×5 k-mesh, bands at 1 k-point): 2 s on 16 vCPUs (Intel Xeon).", "Our DFT code, r²SCAN single point with band energies (2 atoms, 7×7×7 k-mesh, bands at 4 k-points): 6 s on 4 vCPUs (Intel Xeon).", "Our DFT code, r²SCAN DFPT Γ-point phonons, permittivity and Born charges with their ground state (2 atoms, 6×6×6 k-mesh, further k-points of its own for the field's response): 10 s on 4 vCPUs (Intel Xeon).", "pydefect, finite-size charge corrections, 25 runs: 2 to 3 s each on 4 vCPUs (AMD EPYC), summing to 52 s.", "Its runs, timed or not, include those on the perfect crystal, and the semilocal search for the defect's structures."]}}